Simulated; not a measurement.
{"formula": "InGe2TaO8", "space_group": "I-4m2", "property": "Bader charges", "method": {"name": "r²SCAN, with Bader's analysis of the density", "program": "our DFT code", "known_error": "In our tests on over 100 crystals, our DFT code's and VASP's mean charges of an element differed by 0.01 e in the median, and by about 0.3 e at most, in perchlorates, where our DFT code's match a calculation with all the electrons."}, "notes": ["Sites are numbered by element in the order of the structure's list, and are given only where an element's atoms differ by 0.05 e or more.", "A Bader charge is not an oxidation state: in a salt it's usually smaller, and in an alloy it also counts how the atoms share the space.", "Our own script averages the atoms' charges, and gives any maximum of the density on a bond between two like atoms of a non-metal or metalloid to those atoms.", "The values leave out spin–orbit coupling.", "The remaining notes are on the crystal's structure and ground state.", "In a wide-gap oxide of Ti, V, Nb, Ta, Mo or W, the gap in r²SCAN is typically 0 to 15% below the measured edge of absorption, by our tests."], "structure": {"cell": {"a": 6.61, "c": 6.259}, "sites": [["In", "2a", 0, 0, 0], ["Ge", "2b", 0, 0, 0.5], ["Ge", "2c", 0, 0.5, 0.25], ["Ta", "2d", 0, 0.5, 0.75], ["O", "8i", 0.199, 0, 0.317], ["O", "8i", 0.3191, 0, 0.9537]], "relaxed_in": "r²SCAN", "starting_structure": "a calculated one from the Alexandria database"}, "values": {"mean_charges_e": {"In": 2.1, "Ge": 2.47, "Ta": 3.1, "O": -1.27}, "charges_of_unlike_sites_e": {"Ge1": 2.5, "Ge2": 2.44}, "mean_basin_volumes_Å3": {"In": 10.5, "Ge": 7.9, "Ta": 8.8, "O": 12.7}}, "ground_state": {"method": "r²SCAN", "program": "our DFT code", "energy_above_hull_meV_per_atom": 92, "magnetic_order": "none"}, "run_times": {"this_property": ["Our DFT code, r²SCAN single point with Bader charges (12 atoms, 256 k-points): 18 s on 4 vCPUs (AMD EPYC)."]}}